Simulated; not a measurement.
{"formula": "VCrC", "space_group": "P3m1", "property": "magnetic ordering temperature, exchange couplings and magnons", "method": {"name": "r²SCAN linear response, with a classical Monte Carlo", "program": "The DFT code and UppASD 6.0.2"}, "notes": ["The spins are turned slightly, with all the electrons free to relax, and the energy is mapped on E = −Σ J e·e over pairs of unit vectors, so a positive J favours parallel spins.", "The model leaves out anisotropy, which can hold a collinear order against a small gain.", "The Curie–Weiss temperature is much rougher than an ordering temperature, and can have the wrong sign where couplings compete.", "A coupling's neighbours are the number of such pairs that an atom of its first site has, on average.", "The remaining notes are on the crystal's structure and ground state.", "r²SCAN puts the magnetic metals Cr, Fe and Co too low in energy beside many of their compounds, so one that has been made can seem unstable, most of all where that element is among its competing phases.", "r²SCAN can give a metal moments that are too large, or that the real one lacks, and can choose the wrong order."], "caution": "Some of these results are doubtful; see the notes after them.", "values": {"neel_temperature_K": null, "mean_field_temperature_K": null, "curie_weiss_temperature_K": -3.9, "model_keeps_the_order": false, "magnon_bandwidth_meV": null, "mean_spins_by_hirshfeld_partitioning_μB": {"Cr": 0.87}, "chief_couplings": [{"pair": "Cr–Cr", "distance_Å": 2.86, "neighbours": 2, "spins": "parallel", "J_meV": -8.3}, {"pair": "Cr–Cr", "distance_Å": 2.86, "neighbours": 4, "spins": "opposed", "J_meV": -4.0}, {"pair": "Cr–Cr", "distance_Å": 4.95, "neighbours": 4, "spins": "opposed", "J_meV": 1.0}, {"pair": "Cr–Cr", "distance_Å": 4.95, "neighbours": 2, "spins": "parallel", "J_meV": -0.9}, {"pair": "Cr–Cr", "distance_Å": 5.21, "neighbours": 4, "spins": "parallel", "J_meV": 3.2}, {"pair": "Cr–Cr", "distance_Å": 5.21, "neighbours": 8, "spins": "half opposed", "J_meV": 1.8}, {"pair": "Cr–Cr", "distance_Å": 5.71, "neighbours": 2, "spins": "parallel", "J_meV": 4.8}, {"pair": "Cr–Cr", "distance_Å": 5.71, "neighbours": 4, "spins": "parallel", "J_meV": 3.1}, {"pair": "Cr–Cr", "distance_Å": 6.59, "neighbours": 12, "spins": "33% opposed", "J_meV": {"from": -1.5, "to": 0.5}}, {"pair": "Cr–Cr", "distance_Å": 7.56, "neighbours": 8, "spins": "half opposed", "J_meV": -0.48}, {"pair": "Cr–Cr", "distance_Å": 7.56, "neighbours": 4, "spins": "opposed", "J_meV": -0.27}, {"pair": "Cr–Cr", "distance_Å": 8.57, "neighbours": 2, "spins": "parallel", "J_meV": -0.5}, {"pair": "Cr–Cr", "distance_Å": 8.57, "neighbours": 4, "spins": "opposed", "J_meV": 0.0}]}, "structure": {"cell": {"a": 2.857, "c": 4.352}, "sites": [["V", "1a", 0, 0, 0], ["Cr", "1b", "1/3", "2/3", 0.4933], ["C", "1c", "2/3", "1/3", 0.7383]], "relaxed_in": "r²SCAN", "starting_structure": "a calculated one from the Alexandria database"}, "ground_state": {"method": "r²SCAN", "program": "dft", "energy_above_hull_meV_per_atom": 155, "magnetic_order": "antiferromagnetic"}, "notes_on_the_results": {"notes": ["In this calculation it is a metal. The moment on V (0.17 μB) counts as induced, and not as a spin. Induced moments are by Hirshfeld's partitioning. The spins of Cr are given the atoms' own moments, by Hirshfeld's partitioning, since the DFT code's figure for the moment that turns with each is much smaller, or of the other sign. The magnons depend on that choice, and are rough.", "All of one atom's couplings add up to: Cr +17.0 meV. In such a sum each counts as positive where it favours this order. The model fades them out between 12 and 24 Å, and each sum is of the faded ones, though the chief couplings are given whole. Couplings that aren't listed change these sums markedly. Pairs that the crystal's symmetry relates have different couplings in this order, which no Heisenberg model on a rigid lattice would give. One cause may be that the order strains the cell, so that the pairs' lengths differ from those listed by up to 0.02 Å. The couplings are therefore averaged, and then add up to: Cr +40.8 meV. In the model, parallel spins lie 21 meV per spin above this order, with the structure held.", "Cooled in UppASD, the model ends in a spiral or canted state, 0.70 meV per spin below this order. That gain is 3.3% of the cooled state's energy. In that state the Cr–Cr pairs at 5.21 Å that are parallel in this order have a mean cosine of +0.71, and the Cr–Cr pairs at 5.21 Å that are opposed in this order have a mean cosine of −0.71. That is for the averaged couplings. With those that were calculated, a small turn lowers this order's energy markedly, so a canted state or another order may lie lower.", "In a classical Monte Carlo (UppASD) the cooled state orders at 109 K, against 163 K in mean field. Since that state isn't the collinear order that was calculated, neither of its temperatures is given as a value. Couplings from small turns may not hold so far from the calculated order, so they suggest only that turning some spins would lower it. Moments this small change their size as they turn, which the model leaves out, so the temperatures may be wrong by a factor of two or more.", "The response is on a k-mesh of 1,920 points, with a smearing of 0.1 eV.", "A metal's distant couplings converge slowly. In our test on 142 metals of up to 16 atoms, by the force theorem, a k-mesh 1.5 times as fine, with the couplings faded out by 36 Å, changed the mean-field temperature by a median 1%. It changed those stiffnesses and magnon speeds that we would give as values by a median 3%, and one in ten by over 14%, and it reversed the order's stability against small turns in 9 of the metals.", "The remaining notes are on the crystal's structure and ground state.", "Another structure of this formula, one from the Materials Project in space group P2_12_12, lies 26 meV per atom below the crystal.", "In its magnetic order, a distortion strains the crystal by up to 0.3%, which is averaged out in the structure that is given."]}, "run_times": {"this_property": ["r²SCAN single point (6 atoms, 240 k-points, spin-polarised, light settings): 17 s on 4 vCPUs (Intel Xeon).", "r²SCAN single point with exchange couplings (6 atoms, 1,920 k-points, spin-polarised): 10 min on 16 vCPUs (Intel Xeon).", "UppASD, classical Heisenberg Monte Carlo temperature scan with the model's ground state (2 spins and 1,898 couplings per cell, supercells of some thousands of spins): 8.3 min on 4 vCPUs (AMD EPYC).", "Together these used 3.3 vCPU-hours."]}}